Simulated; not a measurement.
{"formula": "NbO", "space_group": "Pm-3m", "property": "optical response and colour of a metal", "method": {"name": "r²SCAN", "program": "dft", "known_error": "In our tests on 21 metals, its reflectance near 633 nm missed the measured one by 4 percentage points in the median, but by 19 to 28 in copper, TiN and AuAl₂, and in an earlier test by 38 in VN."}, "notes": ["The spectrum is that of independent particles, without local fields or spin–orbit coupling. The free electrons' damping isn't calculated, but taken as 0.1 eV. The transitions between bands are smeared by 0.1 eV, and their lifetimes, which would smooth peaks and dips, are left out.", "A reflectance is a flat surface's at normal incidence, and the colour is that of its mirror reflection in daylight. They and ε are means over polarisations. The film is free-standing and has that mean ε, and the sunlight is AM1.5G. The sphere is far smaller than the wavelength, and a value for a range is a mean over photon energy. The dip is the lowest clear local minimum from 390 to 750 nm, and its place is only rough.", "Correlation, which makes the electrons of a narrow d band heavier, is left out, so the real plasma energies are probably lower.", "The lowest plasmon is taken as the first energy at which ε₁ rises through zero with an ε₂ under 2, or under 5 if that zero is sharp. The strongest peak of energy loss can lie far higher."], "values": {"unscreened_plasma_energy_of_free_electrons_eV": 5.38, "lowest_plasmon_eV": 6.78, "interband_onset_eV": null, "reflectance_percent": {"450 nm": 47, "550 nm": 59, "633 nm": 55, "650 nm": 56}, "permittivity_at_633_nm": {"ε1": -1.1, "ε2": 21}, "dip_in_reflectance": {"wavelength_nm": 440, "reflectance_percent": 46}, "interband_ε2": {"0.5 eV": 9.3, "0.75 eV": 30, "1 eV": 22, "1.25 eV": 15, "1.5 eV": 15, "2 eV": 20, "3 eV": 11, "5 eV": 7.1}, "plasmonic_quality_−ε1/ε2_at_633_nm": 0.05, "colour_CIELAB": {"L*": 81, "a*": -8, "b*": 7, "C*": 11}, "sunlight_absorbed_by_an_opaque_piece_percent": 42, "daylight_through_a_10_nm_film_percent": 22, "absorption_of_a_small_sphere_in_water_um2_per_um3": {"400 to 700 nm": 18, "700 to 1350 nm": 6.8}, "mean_interband_ε2_from_800_to_2500_nm": 20}, "structure": {"cell": {"a": 4.218}, "sites": [["Nb", "3c", 0, 0.5, 0.5], ["O", "3d", 0.5, 0, 0]], "relaxed_in": "r²SCAN", "starting_structure": "a measured one from the Crystallography Open Database"}, "ground_state": {"method": "r²SCAN", "program": "dft", "energy_above_hull_meV_per_atom": 0, "magnetic_order": "none"}, "notes_on_the_results": {"notes": ["The mean ε₁ first rises through zero at 1.41 eV, but with an ε₂ of 16 that is too damped to count as a plasmon. The lowest zero that is sharp, or has little loss, is the plasmon at 6.78 eV.", "Up to 8 eV, the mean ε₂ of the transitions between bands has local peaks of 34 at 0.8 eV, 24 at 1.8 eV and 7.1 at 5.0 eV. It is already over 1 at 0.3 eV, the lowest energy that is looked at, so no onset is given. A clear window, in which it stays under 1 just above the plasmon, is looked for only where the plasmon lies under 5 eV.", "Between 0.5 and 5 eV, a small sphere of it in water absorbs with its most prominent peak at 4.00 eV, where its cross-section for each volume is 61 μm² per μm³ and ε is −1.0 + 6.0i. The sphere's plasmon needs ε₁ near −3.5 and a small ε₂."]}, "run_times": {"this_property": ["r²SCAN single point with independent-particle optics (6 atoms, 864 k-points, 40 empty bands): 93 s on 4 vCPUs (AMD EPYC)."]}}